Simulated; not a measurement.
{"formula": "La8P4Se3", "space_group": "C2/m", "property": "electric field gradients and quadrupole couplings", "method": {"name": "r²SCAN+rVV10", "program": "dft", "known_error": "In our tests on 74 crystals, 83 quadrupole couplings of various elements lay typically 10% from the measured ones, and within 25% four times in five, though small ones can be far off."}, "notes": ["The gradients are for atoms at rest. Vzz is the tensor's principal value of largest size. A coupling is the size of eQVzz/h, for the isotope's tabulated quadrupole moment Q (Stone, IAEA, INDC(NDS)-0833, 2021). A site's number counts its element's sites in the structure's order."], "caution": "Some of these results are doubtful; see the notes after them.", "values": {"sites": {"La1": {"Vzz_1e21_V_per_m2": -7.42, "asymmetry": 0.09, "Vzz_axis": "along a (towards a neighbouring P)", "isotope": "139La", "quadrupole_coupling_size_MHz": 37.0, "highest_NQR_line_MHz": 7.92}, "La2": {"Vzz_1e21_V_per_m2": -5.21, "asymmetry": 0.87, "Vzz_axis": "towards a neighbouring P", "isotope": "139La", "quadrupole_coupling_size_MHz": 25.9, "highest_NQR_line_MHz": 5.11}, "La3": {"Vzz_1e21_V_per_m2": -3.45, "asymmetry": 0.06, "Vzz_axis": "along its bonds to P and Se", "isotope": "139La", "quadrupole_coupling_size_MHz": 17.2, "highest_NQR_line_MHz": 3.68}, "La4": {"Vzz_1e21_V_per_m2": 6.48, "asymmetry": 0.85, "Vzz_axis": "along a (towards a neighbouring P)", "isotope": "139La", "quadrupole_coupling_size_MHz": 32.3, "highest_NQR_line_MHz": 6.39}, "P1": {"Vzz_1e21_V_per_m2": 0.14, "asymmetry": 0.75}, "P2": {"Vzz_1e21_V_per_m2": 0.37, "asymmetry": 0.75}, "P3": {"Vzz_1e21_V_per_m2": -0.42, "asymmetry": 0.54}, "Se1": {"Vzz_1e21_V_per_m2": -1.26, "asymmetry": 0.72}, "Se2": {"Vzz_1e21_V_per_m2": 1.32, "asymmetry": 0.22}}}, "structure": {"cell": {"a": 12.054, "b": 12.087, "c": 8.519, "beta": 134.79}, "sites": [["La", "4g", 0, 0.2445, 0], ["La", "4h", 0, 0.2445, 0.5], ["La", "4i", 0.2375, 0, 0.486], ["La", "4i", 0.2429, 0, 0.9909], ["P", "2a", 0, 0, 0], ["P", "2c", 0, 0, 0.5], ["P", "4e", 0.25, 0.25, 0], ["Se", "2d", 0, 0.5, 0.5], ["Se", "4f", 0.25, 0.25, 0.5]], "relaxed_in": "r²SCAN+rVV10", "starting_structure": "a calculated one from the Alexandria database"}, "ground_state": {"method": "r²SCAN+rVV10", "program": "dft", "energy_above_hull_meV_per_atom": 45, "magnetic_order": "none"}, "notes_on_the_results": {"notes": ["At P1, P2, P3, Se1 and Se2, a coarser mesh of k-points may change the gradient by up to a quarter, or by 0.04 × 10²¹ V/m² where it is small.", "Where the asymmetry is near 1, Vzz's sign and axis say little."]}, "run_times": {"this_property": ["r²SCAN+rVV10 single point with electric field gradients, 2 runs (15 atoms): 23 s (192 k-points) and 36 s (432 k-points) on 16 vCPUs (AMD EPYC)."]}}